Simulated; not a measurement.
{"material": "ZrO2 with Ca on 3.12% of the cation sites and compensating vacancies on 1.56% of the O sites, as a (111) film at +3% biaxial strain", "wanted": "its permittivity, stiffness and piezoelectric constants", "series": ["Fluorite oxides with 1 Ca on cation sites and 1 anion vacancy, in a cell of 32 formula units, as a (111) film at +3% strain: the host changes", "ZrO2 with 1 X on cation sites and 1 anion vacancy, in a cell of 32 formula units, as a (111) film at +3% strain: the element X changes", "ZrO2 with 1 Ca on cation sites and 1 anion vacancy, in a cell of 32 formula units, as a (111) film: the strain changes"], "method": "Plane-wave PAW DFT in our DFT code, at 0 K, in a neutral periodic cell of 32 formula units, Zr31CaO63, with a smooth cutoff centred at 570 eV (510 in HSE06). Structures were searched with the learned potential PET-MAD, and relaxed on the forces of r²SCAN+rVV10. The cations are in one fixed quasi-random arrangement. Vacancies and guest anions are on the lowest sites that a search of each stress-free phase found. The search for the tetragonal phase leans against forms in which Hf and Zr lose their eighth bond, so such a form can lie lower. The film is a bulk cell with no surfaces, whose plane is held at this strain from the same composition's stress-free polar phase (positive is tensile). It can stretch and shear out of that plane. The other phases are clamped to that plane, each in the lowest of the orientations that fit it best. One that wasn't found may last in an orientation that fits less well. Values in r²SCAN, PBEsol and LDA are each relaxed again in that functional, on its own lattice. Gaps are between the last filled and the first empty level on four k-points that include Γ, after a search for lower electronic states, and HSE06's are on the r²SCAN+rVV10 structures. Optical permittivities and Born charges are by perturbation theory, on k-points that our DFT code refines. The ions' harmonic response, the stiffness and the Berry phases are by finite differences on the k-point (¼, ¼, ¼).", "definitions": "Permittivities are relative and at fixed strain, stiffnesses are at fixed field, and piezoelectric constants are the proper ones. All are those of one domain, with no part from moving walls, hopping defects or a change of phase. Axes 1, 2 and 3 are x, y and z, which lie along or near each cell's a, b and c. In the polar phase a is the long axis, and c points along the polarisation as counted from the fluorite structure. The tetragonal phase has a cell like the fluorite's, and its fourfold axis is that of its largest shift, which is usually a. d33f is along the normal of the film, with the plane across it clamped. A mean is a third of the trace. Stiffnesses are the slopes of the stress in the strained state, and C13 is that of σ3. The effective polar frequency is that at which one vibration with all the Born charges' strength would give the ions' part of the permittivity. The shifts are means along axis 3, for a field or a strain along it, and linearity is tested only there. Coordinations are Hoppe's effective ones.", "known_errors": ["Mean errors of r²SCAN+rVV10 against measurements at room temperature, with marks that were set beforehand: monoclinic and polar fluorites' static permittivity, 17% on 4 values (mark 25%); bulk yttria-stabilised zirconia's static permittivity, 21% on 4 values (mark 20%) and 44% on 1 change with doping, which misses; doped tetragonal and cubic films' static permittivity, 41% on 6 values (mark 25%), which misses; yttria-stabilised zirconia's optical permittivity, 9% on 1 value (mark 10%).", "For HfO2 and its alloys alone, the sizes were off by these amounts: static permittivity −31 to +145% (8 values).", "For ZrO2 and its alloys alone, the sizes were off by these amounts: static permittivity −11 to +27% (6 values); optical permittivity +9% (1 value).", "Laboratories differ by up to about half on these permittivities. Stiffnesses, piezoelectric constants, strained films and uncompensated vacancies weren't checked against measurements.", "Against denser k-meshes, in one or two doped cells, the semilocal permittivities, stiffnesses and e33 moved by 0.2% at most, and the shears' e by under 2%, but the one k-point splits tetragonal HfO2's two equal principal values by up to 6%.", "In 16 polar cells VASP, along our DFT code's patterns of shifts, differed on average by 2.9% in the ions' part of ε33, 3.7% in e33 and 0.6% in C33.", "In 3 doped hafnias, the standard deviation between two or three quasi-random arrangements was 0 to 2% in the monoclinic phase's mean static permittivity, 1 to 5% in the polar one's, 18 to 39% in the tetragonal one's and 7 to 43% in e33.", "In 5 doped zirconias, the standard deviation between two or three quasi-random arrangements was 0 to 1% in the monoclinic phase's mean static permittivity, 1 to 10% in the polar one's, 2 to 7% in the tetragonal one's and 3 to 32% in e33."], "doubts": ["Some of these results are doubtful; see the notes after them."], "phases": {"polar orthorhombic (Pca2₁)": {"mean_static_permittivity": {"r²SCAN+rVV10": 32.0, "r²SCAN": 33.9, "PBEsol": 33.7, "LDA": 31.6}, "static_permittivity_normal_to_the_film": {"r²SCAN+rVV10": 32.5, "r²SCAN": 34.7, "PBEsol": 34.4, "LDA": 32.6}, "static_permittivity_11_22_33": {"r²SCAN+rVV10": [22.6, 33.0, 40.2], "r²SCAN": [22.7, 35.1, 44.0], "PBEsol": [24.2, 35.5, 41.5], "LDA": [23.1, 32.5, 39.3]}, "mean_optical_permittivity": {"r²SCAN+rVV10": 4.96, "r²SCAN": 4.93, "PBEsol": 5.41, "LDA": 5.41}, "e33_C_per_m2": {"r²SCAN+rVV10": -1.31, "r²SCAN": -1.49, "PBEsol": -1.28, "LDA": -1.22}, "e31_C_per_m2": {"r²SCAN+rVV10": -2.54, "r²SCAN": -3.42, "PBEsol": -2.38, "LDA": -1.31}, "e32_C_per_m2": {"r²SCAN+rVV10": -2.4, "r²SCAN": -2.82, "PBEsol": -2.31, "LDA": -1.94}, "e15_C_per_m2": {"r²SCAN+rVV10": -0.29, "r²SCAN": -0.34, "PBEsol": -0.28, "LDA": -0.13}, "e24_C_per_m2": {"r²SCAN+rVV10": 1.0, "r²SCAN": 0.98, "PBEsol": 1.06, "LDA": 1.15}, "d33f_pm_per_V": {"r²SCAN+rVV10": 5.53, "r²SCAN": 6.99, "PBEsol": 6.68, "LDA": 6.78}, "C11_C22_C33_GPa": {"r²SCAN+rVV10": [236, 353, 363], "r²SCAN": [188, 340, 353], "PBEsol": [230, 341, 349], "LDA": [290, 370, 374]}, "C23_C13_C12_GPa": {"r²SCAN+rVV10": [109, 62, 83], "r²SCAN": [101, 41, 58], "PBEsol": [106, 64, 83], "LDA": [120, 90, 112]}, "C44_C55_C66_GPa": {"r²SCAN+rVV10": [63, 33, 70], "r²SCAN": [59, 14, 60], "PBEsol": [59, 29, 65], "LDA": [64, 43, 75]}, "gap_eV": {"r²SCAN+rVV10": 3.99, "r²SCAN": 4.04, "PBEsol": 3.56, "LDA": 3.56, "HSE06": 5.11}, "lattice_constants_A": {"r²SCAN+rVV10": [5.333, 5.13, 5.144], "r²SCAN": [5.352, 5.141, 5.156], "PBEsol": [5.317, 5.119, 5.131], "LDA": [5.264, 5.084, 5.092]}, "what_explains_them_in_r²SCAN+rVV10": {"angles_deg": [92.2, 92.3, 92.0], "volume_per_cation_site_A3": 35.1, "density_g_per_cm3": 5.729, "by_element": {"Ca": {"coordination": 5.9, "bond_A": 2.325, "bader_charge_e": 1.59, "mean_born_charge_e": 2.53, "shift_against_O_pm_per_MV_per_cm": 1.63, "shift_against_O_pm_per_percent_of_strain": -1.8}, "Zr": {"coordination": 6.4, "bond_A": 2.149, "bader_charge_e": 2.69, "mean_born_charge_e": 5.34, "shift_against_O_pm_per_MV_per_cm": 1.62, "shift_against_O_pm_per_percent_of_strain": -0.99}, "O": {"coordination": 3.3, "bond_A": 2.153, "bader_charge_e": -1.35, "mean_born_charge_e": -2.67}}, "mean_stress_in_the_plane_GPa": 7.6, "anions'_mean_polar_shift_A": 0.223, "vacancies'_and_guest_anions'_sites": [{"what": "anion vacancy", "bonded_sites": ["Ca", "Zr", "Zr"], "nearest_dopant_A": 2.0}], "effective_polar_frequency_per_cm": 256, "ions'_part_of_the_permittivity_33": {"linear": 35.2, "between fields of ±1 MV/cm": 36.1}, "with_the_ions_clamped": {"e33_C_per_m2": 0.56, "C33_GPa": 404}, "ions'_part_of_e33_C_per_m2": {"linear": -1.87, "between strains of ±0.5%": -1.87}}, "second_code": {"method": "VASP 6.6.1, in r²SCAN+rVV10 at 600 eV on a shifted 2×2×2 k-mesh, from its own forces, stresses and Berry phases at our DFT code's structure, with the ions free only along our DFT code's patterns of shifts", "ions'_part_of_the_permittivity_33": {"our DFT code": 35.24, "VASP": 35.3}, "e33_C_per_m2": {"our DFT code": -1.31, "VASP": -1.36}, "C33_GPa": {"our DFT code": 363, "VASP": 363}}}, "tetragonal (P4₂/nmc)": {"orientation": "It has its fourfold axis at about 55° to the film's normal.", "mean_static_permittivity": {"r²SCAN+rVV10": 39.7, "PBEsol": 39.0, "LDA": 34.3}, "static_permittivity_normal_to_the_film": {"r²SCAN+rVV10": 29.2, "PBEsol": 29.9, "LDA": 25.9}, "static_permittivity's_principal_values": {"r²SCAN+rVV10": [20.9, 35.9, 62.3], "PBEsol": [22.3, 35.4, 59.4], "LDA": [21.6, 34.8, 46.5]}, "mean_optical_permittivity": {"r²SCAN+rVV10": 4.95, "PBEsol": 5.39, "LDA": 5.4}, "gap_eV": {"r²SCAN+rVV10": 4.12, "PBEsol": 3.66, "LDA": 3.68, "HSE06": 5.26}, "lattice_constants_A": {"r²SCAN+rVV10": [5.266, 5.142, 5.151], "PBEsol": [5.246, 5.13, 5.14], "LDA": [5.19, 5.091, 5.106]}, "share_of_Hf_and_Zr_with_eight_bonds_of_those_that_vacancies_allow": {"r²SCAN+rVV10": 0.22, "PBEsol": 0.26, "LDA": 0.29}, "no_value": {"r²SCAN": "It distorted past our own limits for counting it as that phase. It ended 0.28 Å rms from the pure tetragonal phase, with 0 atoms over 0.7 Å from its sites, and 34% of the way to the monoclinic phase."}, "what_explains_them_in_r²SCAN+rVV10": {"angles_deg": [92.0, 93.0, 92.7], "volume_per_cation_site_A3": 34.76, "density_g_per_cm3": 5.786, "by_element": {"Ca": {"coordination": 6.0, "bond_A": 2.318, "bader_charge_e": 1.59, "mean_born_charge_e": 2.55, "shift_against_O_pm_per_MV_per_cm": 3.3}, "Zr": {"coordination": 6.3, "bond_A": 2.143, "bader_charge_e": 2.69, "mean_born_charge_e": 5.33, "shift_against_O_pm_per_MV_per_cm": 3.87}, "O": {"coordination": 3.2, "bond_A": 2.148, "bader_charge_e": -1.35, "mean_born_charge_e": -2.66}}, "mean_stress_in_the_plane_GPa": 4.6, "anions'_mean_tetragonal_shift_along_a_b_c_A": [0.31, 0.0, 0.01], "vacancies'_and_guest_anions'_sites": [{"what": "anion vacancy", "bonded_sites": ["Ca", "Zr", "Zr", "Zr"], "nearest_dopant_A": 2.1}], "effective_polar_frequency_per_cm": 226, "ions'_part_of_the_permittivity_33": {"linear": 53.3, "between fields of ±1 MV/cm": 84.1}}}, "monoclinic (P2₁/c)": {"orientation": "It has its long axis (when stress-free) at about 55° to the film's normal, its twofold axis at about 55° to the film's normal and the normal within its obtuse angle.", "mean_static_permittivity": {"r²SCAN+rVV10": 21.1, "r²SCAN": 21.6, "PBEsol": 22.1, "LDA": 20.7}, "static_permittivity_normal_to_the_film": {"r²SCAN+rVV10": 21.6, "r²SCAN": 22.0, "PBEsol": 22.4, "LDA": 21.0}, "static_permittivity's_principal_values": {"r²SCAN+rVV10": [17.6, 22.2, 23.6], "r²SCAN": [17.7, 22.8, 24.4], "PBEsol": [18.0, 23.3, 24.8], "LDA": [17.2, 21.8, 23.0]}, "mean_optical_permittivity": {"r²SCAN+rVV10": 4.94, "r²SCAN": 4.9, "PBEsol": 5.37, "LDA": 5.36}, "gap_eV": {"r²SCAN+rVV10": 3.99, "r²SCAN": 4.1, "PBEsol": 3.59, "LDA": 3.52, "HSE06": 5.13}, "lattice_constants_A": {"r²SCAN+rVV10": [5.172, 5.368, 5.008], "r²SCAN": [5.193, 5.376, 5.021], "PBEsol": [5.159, 5.36, 4.993], "LDA": [5.109, 5.326, 4.955]}, "what_explains_them_in_r²SCAN+rVV10": {"angles_deg": [91.0, 95.9, 91.2], "volume_per_cation_site_A3": 34.56, "density_g_per_cm3": 5.819, "by_element": {"Ca": {"coordination": 5.9, "bond_A": 2.29, "bader_charge_e": 1.58, "mean_born_charge_e": 2.59, "shift_against_O_pm_per_MV_per_cm": 0.67}, "Zr": {"coordination": 6.6, "bond_A": 2.142, "bader_charge_e": 2.68, "mean_born_charge_e": 5.28, "shift_against_O_pm_per_MV_per_cm": 0.64}, "O": {"coordination": 3.4, "bond_A": 2.143, "bader_charge_e": -1.34, "mean_born_charge_e": -2.64}}, "mean_stress_in_the_plane_GPa": 0.9, "vacancies'_and_guest_anions'_sites": [{"what": "anion vacancy", "bonded_sites": ["Ca", "Zr", "Zr"], "nearest_dopant_A": 2.1}], "effective_polar_frequency_per_cm": 333, "ions'_part_of_the_permittivity_33": {"linear": 17.6, "between fields of ±1 MV/cm": 17.6}}}}, "changes": {"from": "ZrO2 with Ca on 3.12% of the cation sites and compensating vacancies on 1.56% of the O sites, as a (111) film at 0% biaxial strain", "the polar phase's static permittivity normal to the film": {"r²SCAN+rVV10": 6.9, "r²SCAN": 8.3, "PBEsol": 7.5, "LDA": 7.4, "methods_agree_on_the_sign": "yes"}, "the polar phase's e33, in C/m²": {"r²SCAN+rVV10": 0.18, "r²SCAN": -0.2, "PBEsol": 0.1, "LDA": 0.4, "methods_agree_on_the_sign": "no"}, "the polar phase's d33 with its plane clamped, in pm/V": {"r²SCAN+rVV10": 7.87, "r²SCAN": 9.56, "PBEsol": 8.86, "LDA": 8.54, "methods_agree_on_the_sign": "yes"}, "the tetragonal phase's static permittivity normal to the film, with its fourfold axis at about 55° to the film's normal": {"r²SCAN+rVV10": -16.4, "PBEsol": -18.2, "LDA": -12.1, "methods_agree_on_the_sign": "yes"}}, "r²SCAN+rVV10_structure_of_the_polar_phase": {"cell_A": [[10.663, -0.179, -0.226], [-0.2, 10.255, -0.226], [-0.2, -0.179, 10.285]], "fractional_positions": {"Ca": "0.9935 0.9936 0.9983", "Zr": "0.9841 0.9866 0.5042; 0.0133 0.7584 0.7508; 0.0112 0.7548 0.2423; 0.9856 0.4892 0.9931; 0.9836 0.4932 0.5029; 0.0116 0.2555 0.7438; 0.9946 0.2626 0.2590; 0.7675 0.9962 0.7546; 0.7693 0.9965 0.2542; 0.7403 0.7644 0.0032; 0.7344 0.7587 0.5038; 0.7627 0.4975 0.7508; 0.7664 0.5027 0.2483; 0.7380 0.2591 0.0038; 0.7339 0.2541 0.5031; 0.4881 0.9874 0.0012; 0.4833 0.9879 0.5023; 0.5142 0.7553 0.7474; 0.5118 0.7547 0.2491; 0.4903 0.4936 0.9994; 0.4828 0.4884 0.4978; 0.5131 0.2557 0.7472; 0.5130 0.2545 0.2485; 0.2640 0.9899 0.7555; 0.2629 0.9934 0.2543; 0.2386 0.7563 0.0011; 0.2335 0.7561 0.5006; 0.2657 0.4981 0.7464; 0.2613 0.4919 0.2454; 0.2532 0.2600 0.9893; 0.2342 0.2534 0.4980", "O": "0.8581 0.8585 0.8722; 0.8877 0.8612 0.6280; 0.8534 0.8652 0.3811; 0.8825 0.8601 0.1345; 0.9317 0.5969 0.8308; 0.8198 0.5978 0.5798; 0.9301 0.6009 0.3352; 0.8234 0.6033 0.0805; 0.8547 0.3637 0.8752; 0.8878 0.3627 0.6244; 0.8551 0.3610 0.3724; 0.8925 0.3754 0.1271; 0.9233 0.1084 0.8252; 0.8188 0.0968 0.5809; 0.9281 0.1007 0.3444; 0.8428 0.1263 0.1056; 0.6103 0.8919 0.8764; 0.6365 0.8912 0.6256; 0.6055 0.8901 0.3766; 0.6393 0.8988 0.1235; 0.6794 0.6557 0.8269; 0.5706 0.6543 0.5764; 0.6779 0.6572 0.3268; 0.5734 0.6590 0.0788; 0.6093 0.3920 0.8741; 0.6372 0.3898 0.6242; 0.6060 0.3902 0.3754; 0.6416 0.3929 0.1233; 0.6752 0.1530 0.8337; 0.5715 0.1536 0.5805; 0.6759 0.1543 0.3292; 0.5726 0.1554 0.0795; 0.3636 0.8588 0.8757; 0.3867 0.8620 0.6276; 0.3560 0.8596 0.3762; 0.3913 0.8623 0.1261; 0.4326 0.5983 0.8307; 0.3218 0.5986 0.5798; 0.4282 0.5941 0.3270; 0.3208 0.5909 0.0771; 0.3624 0.3634 0.8675; 0.3886 0.3595 0.6204; 0.3515 0.3607 0.3696; 0.3952 0.3620 0.1208; 0.4244 0.1029 0.8384; 0.3189 0.0973 0.5811; 0.4271 0.0993 0.3339; 0.3071 0.0965 0.0815; 0.1227 0.8815 0.8709; 0.1361 0.8925 0.6229; 0.1054 0.8864 0.3760; 0.1439 0.8794 0.1297; 0.1794 0.6488 0.8294; 0.0729 0.6551 0.5815; 0.1808 0.6492 0.3291; 0.0792 0.6422 0.0844; 0.1125 0.3886 0.8744; 0.1394 0.3911 0.6204; 0.1028 0.3928 0.3737; 0.1363 0.3470 0.1226; 0.1713 0.1465 0.8372; 0.0728 0.1555 0.5784; 0.1681 0.1513 0.3194"}}, "notes_on_the_results": {"doubts": ["In r²SCAN the polar cell lies 28% of the way from the pure phase to the tetragonal phase, so its piezoelectric constants can be far from an undistorted one's.", "In every method the tetragonal cell has distorted with the cell's own period, and only 22 to 29% of the Hf and Zr that could have eight bonds keep them. That can halve its permittivity.", "The tetragonal phase's ions don't respond linearly to fields of ±1 MV/cm in r²SCAN+rVV10, so its linear values may hold only for much smaller ones."]}, "run_times": ["one phase's search with PET-MAD, and its r²SCAN+rVV10 relaxations in our DFT code, 6 runs (95 atoms): 560 to 1,906 s each on 4 vCPUs (AMD EPYC).", "one phase's r²SCAN+rVV10 relaxations in our DFT code as a clamped film, with starts and steps from PET-MAD, 3 runs (95 atoms): 194 to 560 s each on 8 vCPUs (AMD EPYC).", "r²SCAN+rVV10 relaxations and responses to fields and strains, for 3 phases, in our DFT code (95 atoms): 3,728 s on 16 vCPUs (AMD EPYC).", "the phases relaxed again in r²SCAN, in our DFT code, with steps from PET-MAD (95 atoms): 291 s on 8 vCPUs (AMD EPYC).", "r²SCAN relaxations and responses to fields and strains, for 2 phases, in our DFT code (95 atoms): 1,303 s on 16 vCPUs (AMD EPYC).", "the phases relaxed again in PBEsol, in our DFT code, with steps from PET-MAD (95 atoms): 159 s on 8 vCPUs (AMD EPYC).", "PBEsol relaxations and responses to fields and strains, for 3 phases, in our DFT code (95 atoms): 1,154 s on 16 vCPUs (AMD EPYC).", "the phases relaxed again in LDA, in our DFT code, with steps from PET-MAD (95 atoms): 224 s on 8 vCPUs (AMD EPYC).", "LDA relaxations and responses to fields and strains, for 3 phases, in our DFT code (95 atoms): 1,196 s on 16 vCPUs (AMD EPYC).", "HSE06 single points in our DFT code, with a search for lower electronic states (95 atoms): 31 s on one H200."]}